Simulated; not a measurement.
{"formula": "BaCo2(PO4)2", "space_group": "R-3", "property": "surface energy and band edges", "of": {"face": "(0 1 -1 5)", "termination": "O, with O at 0.89 Å beneath it as cut"}, "method": {"name": "r²SCAN+U (U = 2.3 eV on Co) on a slab", "program": "dft", "known_error": "Magnets with a gap are untested, and on ten faces of other crystals ionisation energies were on average 0.8 eV too low in r²SCAN and 0.4 eV off in HSE06, and up to 1.7 and 1.1 too low. No slab in those tests had a U."}, "notes": ["The slab was started in the crystal's magnetic order, and no other was tried at the face.", "The band edges are the crystal's own, and leave out the face's states in the gap.", "The moments are sizes, for each element's outermost atoms, however deep those lie. Each is within a sphere whose radius is about 0.4 of its atom's shortest bond, so a change in that bond at the face changes the value by that alone.", "The cut isn't flat, but goes round some atoms.", "The cut breaks 11.8 Co–O (2.08 to 2.11 Å) and 7.9 Ba–O (2.88 to 3.13 Å) bonds per nm², for the two new faces together.", "The slab is bare and stoichiometric. A learned potential (PET-OMat) chose its cut and starting positions, from which r²SCAN+U relaxed it, with its middle held. A reconstruction may have been missed.", "The remaining notes are on the crystal's structure and ground state.", "In our tests on oxides, the gap in r²SCAN with a U missed measured ones by 0.5 eV on average, and was about as often too wide as too narrow.", "r²SCAN+U can choose the wrong magnetic order, or give one to a crystal that really has none."], "caution": "Some of these results are doubtful; see the notes after them.", "structure": {"cell": {"a": 4.86, "c": 23.264}, "sites": [["Ba", "3a", 0, 0, 0], ["Co", "6c", 0, 0, 0.1703], ["P", "6c", 0, 0, 0.4256], ["O", "6c", 0, 0, 0.3605], ["O", "18f", 0.0116, 0.309, 0.5526]], "relaxed_in": "r²SCAN+U (U = 2.3 eV on Co)", "starting_structure": "a measured one from the Crystallography Open Database", "slab": {"atoms": 78, "thickness_A": 18.7, "surface_cell": {"a": 4.86, "b": 10.74, "gamma": 76.9}}}, "values": {"surface_energy_J_per_m2": 0.72, "ionisation_energy_eV": 6.92, "electron_affinity_eV": 4.07, "gap_at_face_eV": 2.63, "empty_surface_states_below_conduction_bottom_eV": 0.23, "tensile_surface_stress_averaged_over_directions_N_per_m": 0.8, "outer_atoms_move_out_from_slab_middle_A": {"O": 0.07}, "moment_within_spheres_of_topmost_atoms_μB": {"Co": 2.5}, "their_moment_within_spheres_in_the_crystal_μB": {"Co": 2.63}}, "ground_state": {"method": "r²SCAN+U", "program": "dft", "energy_above_hull_meV_per_atom": 0, "magnetic_order": "ferromagnetic", "kind_of_order_is_decided_in_this_method": false}, "notes_on_the_results": {"notes": ["Those differ slightly, which adds to the error of any difference between the runs, and can by itself fail a check.", "Relaxing moves O atoms by up to 1.1 Å, so the values are of a face that has rearranged, and may no longer end as it was cut.", "A calculation of the band edges in HSE06 failed.", "In the slab's middle, the orbitals that have a U started from the crystal's own filling. Near its faces they went on from a thinner slab's, which had started from that too. The free atoms were slightly shaken. Some or all of the outer Co ions ended in another filling than the crystal's. The outer ions' other fillings weren't searched, and one may lie lower.", "The remaining notes are on the crystal's structure and ground state.", "The magnetic order is undecided, since the lowest states are too close to rank with confidence."]}, "run_times": {"this_property": ["The learned potential PET-OMat, first guess at the structure, which DFT may not use (13 atoms): 9 s on 4 vCPUs (AMD EPYC).", "The learned potential PET-OMat, screening and relaxations of candidate slabs, 4 runs: from 74 s (at most 96 atoms, 1 face) to 5.4 min (at most 96 atoms, 12 faces) on 16 vCPUs (AMD EPYC), summing to 13 min.", "r²SCAN+U relaxation in a fixed cell, 12 runs (spin-polarised): from 31 s (13 atoms, 100 k-points, 5 steps) to 7.1 min (78 atoms, 8 k-points, cell with vacuum, 7 steps) on 16 vCPUs, summing to 24 min.", "r²SCAN+U single point, 3 runs (13 atoms, spin-polarised): from 20 s (80 k-points) to 26 s (100 k-points) on 4 vCPUs (Intel Xeon), summing to 72 s.", "r²SCAN+U single point, 13 runs (spin-polarised): from 16 s (26 atoms, 25 k-points, cell with vacuum) to 2.6 min (78 atoms, 10 k-points, cell with vacuum) on 16 vCPUs, summing to 14 min.", "r²SCAN+U single point with band energies, 4 runs (spin-polarised, cell with vacuum): from 84 s (39 atoms, 25 k-points, bands at 38 k-points) to 8.8 min (78 atoms, 15 k-points, bands at 29 k-points) on 16 vCPUs, summing to 24 min.", "r²SCAN+U single point with band energies (13 atoms, 49 k-points, bands at 1 k-point, spin-polarised): 8 s on 4 vCPUs (Intel Xeon).", "HSE06 single point with band energies (13 atoms, 49 k-points, bands at 2 k-points, spin-polarised): 70 s on 16 vCPUs (AMD EPYC).", "PBEsol+U single point (13 atoms, 25 k-points, spin-polarised): 7 s on 4 vCPUs (Intel Xeon).", "PBEsol+U search for the lowest filling of the orbitals (13 atoms, 25 k-points, spin-polarised, light settings): 2.1 min on 4 vCPUs (Intel Xeon).", "PBEsol+U single point, 3 runs (13 atoms, 25 k-points, spin-polarised): 5 to 26 s each on 4 vCPUs (Intel Xeon), summing to 48 s.", "HSE06 single point with band energies (13 atoms, 49 k-points, bands at 2 k-points, spin-polarised): 46 s on 16 vCPUs (Intel Xeon).", "HSE06 single point, 3 runs (spin-polarised, cell with vacuum): from 33 min (26 atoms, 9 k-points) to 2.3 h (52 atoms, 6 k-points) on 16 vCPUs, summing to 4.1 h.", "HSE06 single point, unfinished (52 atoms, 6 k-points, spin-polarised, cell with vacuum): 5.0 h on 16 vCPUs (Intel Xeon).", "Together these used 167 vCPU-hours.", "These runs were for 4 cuts of its faces together."]}}